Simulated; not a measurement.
{"series": "P vacancy at the dislocations of InP", "what_changes": "the dislocation", "about": "These values are gathered from the members' own records, and the series may have further members that aren't given here. A pair of members is compared in the methods that have both. The methods disagree on it if two put it in opposite orders, each by more than any stated margin, and it's otherwise too close to tell if one is within that margin. Signs are counted likewise. A percentage is null where the mean size is within the margin. Agreement between methods doesn't show that they're right.", "quantities": [{"quantity": "the binding energy at the best place found, with the Fermi level at mid-gap unless a note says otherwise, in eV (positive for attraction)", "methods_and_checks": ["Plane-wave PAW DFT, on periodic arrays of dislocations 1 to 4 nm apart. r²SCAN relaxed the structures, and the other methods are single points. This kind of calculation missed its small check against measurements. In Si, r²SCAN binds neutral O 44% and neutral B 90% more strongly than measured, and neutral Au 53% more weakly, though measurements average over sites. A weaker check of sites, mostly against images of nitride alloys, passed with 9 of 10: in eight cases in GaN, AlN and diamond (four from one experiment) r²SCAN puts the solute on the observed side of the core, as its size alone would, and in GaN it picks the dislocation that gathers more Al, but not the one that gathers more Mg. Binding energies in other hosts, and the charge levels, are unchecked."], "members": [{"member": "30° Shockley partial (In core)", "note": "Its charge is +1 at the core and +1 in the perfect crystal. Its Fermi level is 65% of the way up the gap. Its record lists doubts.", "r²SCAN": 1.09, "HSE06": 1.03, "dielectric-dependent r²SCAN hybrid": 1.03}, {"member": "30° Shockley partial (P core)", "note": "Its charge is −1 at the core and +1 in the perfect crystal. Its record lists doubts.", "r²SCAN": 1.19, "HSE06": 0.94, "dielectric-dependent r²SCAN hybrid": 1.15}, {"member": "90° Shockley partial (In core; double period)", "note": "Its charge is +1 at the core and +1 in the perfect crystal. Its Fermi level is 64% of the way up the gap. Its record lists doubts.", "r²SCAN": 1.49, "HSE06": 1.54, "dielectric-dependent r²SCAN hybrid": 1.55}, {"member": "90° Shockley partial (P core; double period)", "note": "Its charge is −1 at the core and +1 in the perfect crystal. Its record lists doubts.", "r²SCAN": 1.6, "HSE06": 1.43, "dielectric-dependent r²SCAN hybrid": 1.63}, {"member": "perfect 60° dislocation (In core)", "note": "Its charge is +1 at the core and +1 in the perfect crystal. Its record lists doubts.", "r²SCAN": 1.04, "HSE06": 1.02, "dielectric-dependent r²SCAN hybrid": 1.02}, {"member": "perfect 60° dislocation (P core)", "note": "Its charge is +1 at the core and +1 in the perfect crystal. Its Fermi level is 63% of the way up the gap. Its record lists doubts.", "r²SCAN": 2.11, "HSE06": 2.18, "dielectric-dependent r²SCAN hybrid": 2.19}, {"member": "Lomer edge dislocation (In core)", "note": "Its charge is +1 at the core and +1 in the perfect crystal. Its record lists doubts.", "r²SCAN": 1.98, "HSE06": 2.05, "dielectric-dependent r²SCAN hybrid": 2.05}, {"member": "Lomer edge dislocation (P core)", "note": "Its charge is +1 at the core and +1 in the perfect crystal. Its record lists doubts.", "r²SCAN": 1.22, "HSE06": 1.24, "dielectric-dependent r²SCAN hybrid": 1.23}, {"member": "perfect screw dislocation (glide set)", "note": "Its charge is +1 at the core and +1 in the perfect crystal. Its record lists doubts.", "r²SCAN": 1.57, "HSE06": 1.61, "dielectric-dependent r²SCAN hybrid": 1.64}], "agreement": {"margin": 0.03, "all methods": {"on_each_member's_sign": {"agree": 9, "disagree": 0}, "on_each_pair's_order": {"agree": 30, "disagree": 3, "too_close_to_tell": 3}}, "HSE06 against r²SCAN": {"on_each_member's_sign": {"agree": 9, "disagree": 0}, "on_each_pair's_order": {"agree": 30, "disagree": 3, "too_close_to_tell": 3}, "mean_difference": -0.0278, "mean_absolute_difference_as_percent_of_the_mean_size": 5.6, "mean_absolute_difference_in_changes_between_members_as_percent_of_their_mean_size": 28.1}, "dielectric-dependent r²SCAN hybrid against r²SCAN": {"on_each_member's_sign": {"agree": 9, "disagree": 0}, "on_each_pair's_order": {"agree": 33, "disagree": 0, "too_close_to_tell": 3}, "mean_difference": 0.0222, "mean_absolute_difference_as_percent_of_the_mean_size": 3.3, "mean_absolute_difference_in_changes_between_members_as_percent_of_their_mean_size": 13.8}}}]}